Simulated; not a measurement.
{"formula": "Pd3Pt", "space_group": "Cmmm", "property": "plasma frequency and Fermi velocity", "method": {"name": "r²SCAN", "program": "The DFT code and BoltzTraP2 26.3.1", "known_error": "In our tests on 28 metals, its plasma frequencies missed the measured ones by 13% in the median and were mostly too high, most of all in the magnets Fe and FeSn, at 1.7 and 2.6 times the measured."}, "notes": ["BoltzTraP2 interpolated the bands from 10125 irreducible k-points. The sums over the Fermi surface are at 300 K, without spin–orbit coupling. The plasma frequency is Drude's, unscreened. All electrons are taken to have one mean free path λ, which isn't calculated. Correlations that make electrons heavier are left out.", "These are the figures of the magnetic order that is given, and can change much with that order.", "The remaining notes are on the crystal's structure and ground state.", "The magnetic orders were compared without spin–orbit coupling, which is strong on Pt, and can change which is lowest."], "caution": "The crystal's structure or ground state is in some doubt; see the notes after the results.", "values": {"plasma_frequency_eV": 6.7, "rms_fermi_velocity_1e5_m_per_s": 4.18, "resistivity_times_mean_free_path_1e-16_ohm_m2": 5.7, "lowest_plasma_frequency_eV": 6.47, "highest_plasma_frequency_eV": 7.08, "resistivity_times_mean_free_path_along_best_axis_1e-16_ohm_m2": 5.17, "resistivity_times_mean_free_path_along_worst_axis_1e-16_ohm_m2": 6.07, "spin_polarisation_of_current_percent": -13}, "structure": {"cell": {"a": 5.54, "b": 7.861, "c": 2.76}, "sites": [["Pd", "2a", 0, 0, 0], ["Pd", "4f", 0.25, 0.25, 0.5], ["Pt", "2b", 0.5, 0, 0]], "relaxed_in": "r²SCAN", "starting_structure": "a calculated one, made by putting other elements into a structure from the Materials Project or the Crystallography Open Database and relaxing it with the learned potential PET-OMat"}, "ground_state": {"method": "r²SCAN", "program": "dft", "energy_above_hull_meV_per_atom": 0, "magnetic_order": "ferromagnetic"}, "notes_on_the_results": {"notes": ["The plasma frequency is 7.08 eV along c, 6.52 along b and 6.47 along a, with a root mean square of 6.70.", "The resistivity times λ is 5.17 × 10⁻¹⁶ Ω m² along c, 5.95 along b and 6.07 along a, with a harmonic mean of 5.70.", "The mean plasma frequency is 4.42 eV for the majority spin and 5.03 eV for the minority spin, which add in squares. In these sums the two spins have 0.35 and 1.13 states per eV and atom, with root-mean-square velocities of 5.70 and 3.59 × 10⁵ m/s. With one relaxation time, the current's spin polarisation is 13%, in favour of the minority spin.", "The remaining notes are on the crystal's structure and ground state.", "DFT often gives a metal weak moments that the real one lacks, so this one's may not be real."]}, "run_times": {"this_property": ["r²SCAN single point with band energies, 26 runs (4 atoms, 3,456 k-points, spin-polarised): from 13 s to 23 s (both of those: bands at 779 k-points) on 16 vCPUs (AMD EPYC), summing to 7.8 min.", "BoltzTraP2, band interpolation and Boltzmann transport, 3 runs (4 atoms, 26 bands): from 32 s (504 irreducible k-points) to 47 s (1,343 irreducible k-points) on 4 vCPUs (Intel Xeon), summing to 1.9 min.", "BoltzTraP2, band interpolation and Boltzmann transport, 2 runs (4 atoms, 26 bands): 99 s (3,630 irreducible k-points) and 7.8 min (10,125 irreducible k-points) on 32 vCPUs (AMD EPYC).", "Together these used 7.3 vCPU-hours."]}}